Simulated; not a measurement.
{"formula": "NaY(IO3)4", "space_group": "Cc", "property": "one free layer's structure and bands, and the energy to peel it off the crystal", "method": {"name": "r²SCAN+rVV10, with HSE06 for the gap that is marked so", "program": "dft", "known_error": "In our tests its exfoliation energies lay within the wide scatter of measurements for three crystals and 35% under the one measurement for a fourth, the gaps of 11 monolayers were on average a fifth narrower than tunnelling spectra give on a substrate (which itself narrows them), and the ionisation energies of three dichalcogenides were within 0.15 eV of the usual values on a substrate, so that with the narrow gaps their affinities came out 0.4 to 0.6 eV too large, while wide-gap BN's ionisation energy was 1.5 eV too small. Those tests were all without HSE06."}, "notes": ["X lies along the layer's a, and Y along its b.", "The layer is polar, so its ionisation energies and affinities are for its lower face and then its upper one, by the heights in its structure.", "The layer's other figures leave out spin–orbit coupling.", "The shortest contact between the crystal's layers is I–O.", "The layer was relaxed with about 14 Å of vacuum between its images, keeping its symmetry, and wasn't tested for distortions or unstable vibrations. Its cell is converged to about 0.3% by its stress, with any steps made between relaxations in fixed cells.", "The space group and the ground state are the bulk crystal's, as are the sizes of the errors in the later notes, though their warnings about the method hold for the layer too.", "The remaining notes are on the crystal's structure and ground state.", "The gap in r²SCAN+rVV10 is typically 20 to 30% too narrow, by our tests."], "caution": "Some of these results are doubtful; see the notes after them.", "structure": {"free_layer": {"layer_group_in_its_standard_setting": "pb11", "cell": {"a": 5.522, "b": 12.53, "gamma": 90.0}, "columns": ["element", "x", "y", "height_Å"], "atoms": [["Na", 0.2647, 0.5123, -1.865], ["Na", 0.7353, 0.0123, -1.865], ["Na", 0.2235, 0.9184, 0.416], ["Na", 0.7765, 0.4184, 0.416], ["Y", 0.2907, 0.8124, -3.13], ["Y", 0.7093, 0.3124, -3.13], ["Y", 0.3127, 0.3086, 3.178], ["Y", 0.6873, 0.8086, 3.178], ["I", 0.367, 0.6807, -6.768], ["I", 0.633, 0.1807, -6.768], ["I", 0.242, 0.4089, -5.512], ["I", 0.758, 0.9089, -5.512], ["I", 0.1897, 0.1088, -3.8], ["I", 0.8103, 0.6088, -3.8], ["I", 0.2456, 0.2666, -0.51], ["I", 0.7544, 0.7666, -0.51], ["I", 0.3018, 0.6031, 1.253], ["I", 0.6982, 0.1031, 1.253], ["I", 0.205, 0.0145, 3.769], ["I", 0.795, 0.5145, 3.769], ["I", 0.2295, 0.7044, 5.596], ["I", 0.7705, 0.2044, 5.596], ["I", 0.3705, 0.4359, 6.811], ["I", 0.6295, 0.9359, 6.811], ["O", 0.4226, 0.2469, -7.821], ["O", 0.5774, 0.7469, -7.821], ["O", 0.488, 0.0529, -6.508], ["O", 0.512, 0.5529, -6.508], ["O", 0.043, 0.5245, -5.534], ["O", 0.957, 0.0245, -5.534], ["O", 0.4515, 0.746, -5.183], ["O", 0.5485, 0.246, -5.183], ["O", 0.0247, 0.3143, -4.806], ["O", 0.9753, 0.8143, -4.806], ["O", 0.4145, 0.435, -3.995], ["O", 0.5855, 0.935, -3.995], ["O", 0.0981, 0.6527, -3.121], ["O", 0.9019, 0.1527, -3.121], ["O", 0.1725, 0.9868, -2.838], ["O", 0.8275, 0.4868, -2.838], ["O", 0.3941, 0.1822, -2.664], ["O", 0.6059, 0.6822, -2.664], ["O", 0.0019, 0.3308, -1.438], ["O", 0.9981, 0.8308, -1.438], ["O", 0.4851, 0.353, -1.185], ["O", 0.5149, 0.853, -1.185], ["O", 0.4817, 0.0598, 0.027], ["O", 0.5183, 0.5598, 0.027], ["O", 0.0507, 0.6079, 0.089], ["O", 0.9493, 0.1079, 0.089], ["O", 0.1724, 0.3429, 1.009], ["O", 0.8276, 0.8429, 1.009], ["O", 0.3959, 0.7435, 1.356], ["O", 0.6041, 0.2435, 1.356], ["O", 0.4063, 0.9429, 2.608], ["O", 0.5937, 0.4429, 2.608], ["O", 0.1722, 0.1367, 2.787], ["O", 0.8278, 0.6367, 2.787], ["O", 0.0716, 0.4575, 3.136], ["O", 0.9284, 0.9575, 3.136], ["O", 0.4227, 0.6813, 4.145], ["O", 0.5773, 0.1813, 4.145], ["O", 0.007, 0.7935, 4.843], ["O", 0.993, 0.2935, 4.843], ["O", 0.4643, 0.3806, 5.181], ["O", 0.5357, 0.8806, 5.181], ["O", 0.0478, 0.5836, 5.547], ["O", 0.9522, 0.0836, 5.547], ["O", 0.496, 0.0673, 6.682], ["O", 0.504, 0.5673, 6.682], ["O", 0.4161, 0.8673, 7.821], ["O", 0.5839, 0.3673, 7.821]], "relaxed_in": "r²SCAN+rVV10"}, "bulk_crystal": {"cell": {"a": 31.014, "b": 5.516, "c": 12.486, "beta": 91.02}, "sites": [["Na", "4a", 0.0004, 0.231, -0.0031], ["Na", "4a", 0.0747, 0.2767, 0.4049], ["Y", "4a", 0.1635, 0.1905, 0.7986], ["Y", "4a", 0.46, 0.2882, 0.7945], ["I", "4a", 0.0445, 0.2538, 0.752], ["I", "4a", 0.1019, 0.1994, 0.0916], ["I", "4a", 0.1828, 0.2967, 0.5063], ["I", "4a", 0.242, 0.2601, 0.2014], ["I", "4a", 0.2807, 0.1792, 0.9304], ["I", "4a", 0.3436, 0.3093, 0.6593], ["I", "4a", 0.3823, 0.2465, 0.3856], ["I", "4a", 0.439, 0.1941, 0.0884], ["O", "4a", 0.0148, 0.4971, 0.8158], ["O", "4a", 0.0228, 0.0138, 0.8377], ["O", "4a", 0.0638, 0.4481, 0.0955], ["O", "4a", 0.0627, 0.0192, 0.5462], ["O", "4a", 0.0936, 0.3273, 0.83], ["O", "4a", 0.1056, 0.1048, 0.2325], ["O", "4a", 0.1463, 0.0906, 0.4331], ["O", "4a", 0.1507, 0.3327, 0.6264], ["O", "4a", 0.1616, 0.4291, 0.9476], ["O", "4a", 0.1963, 0.0579, 0.1715], ["O", "4a", 0.2146, 0.469, 0.2897], ["O", "4a", 0.2303, 0.0541, 0.8748], ["O", "4a", 0.2386, 0.4355, 0.0778], ["O", "4a", 0.2835, 0.0038, 0.5506], ["O", "4a", 0.3056, 0.4714, 0.7419], ["O", "4a", 0.3164, 0.0057, 0.8455], ["O", "4a", 0.3424, 0.5002, 0.5414], ["O", "4a", 0.3848, 0.054, 0.5044], ["O", "4a", 0.3926, 0.4381, 0.7219], ["O", "4a", 0.4076, 0.0387, 0.2921], ["O", "4a", 0.4305, 0.4279, 0.417], ["O", "4a", 0.461, 0.0914, 0.6358], ["O", "4a", 0.4708, 0.1717, 0.9691], ["O", "4a", 0.4749, 0.4021, 0.1635]], "relaxed_in": "r²SCAN+rVV10", "starting_structure": "a measured one from the Crystallography Open Database"}}, "values": {"exfoliation_energy_meV_per_Å2": 58.4, "exfoliation_energy_meV_per_atom": 56, "layer_band_gap_eV": 3.78, "layer_gap_is_direct": null, "layer_least_direct_gap_eV": 3.81, "layer_least_direct_gap_at": "Γ", "layer_band_gap_hse06_eV": 4.71, "layer_band_gap_with_spin_orbit_eV": 3.7, "layer_ionisation_energy_eV": [7.36, 7.54], "layer_electron_affinity_eV": [3.59, 3.76], "layer_step_in_vacuum_level_eV": 0.17, "layer_magnetic_order": "none", "layer_thickness_between_outermost_nuclei_Å": 15.64, "layer_strain_when_freed_percent": {"least": 0.1, "greatest": 0.4}, "layer_spacing_in_the_crystal_Å": 15.5, "shortest_contact_between_layers_Å": 2.51}, "ground_state": {"method": "r²SCAN+rVV10", "program": "dft", "energy_above_hull_meV_per_atom": 0, "magnetic_order": "none"}, "notes_on_the_results": {"notes": ["The layer changes its shape when it's freed, with atoms moving by up to 0.6 Å.", "The layer's gap comes out indirect, with its valence top at a point 0.6 of the way from Γ to X and its conduction bottom at Γ, but by under 0.1 eV, too little for the method to settle.", "In HSE06, by the DFT code, at the same positions and without spin–orbit coupling or a dipole correction, the layer's gap is 4.71 eV, direct or nearly so. The crystal's gap in HSE06 is 4.61 eV.", "In the DFT code's r²SCAN+rVV10, with no dipole correction, the layer's gap is 3.70 eV with spin–orbit coupling and 3.77 eV without."]}, "run_times": {"this_property": ["r²SCAN+rVV10 single point, 16 runs (72 atoms): from 28 s to 75 s (both of those: 16 k-points) on 16 vCPUs (Intel Xeon), summing to 12 min.", "r²SCAN+rVV10 relaxation in a fixed cell, 4 runs (72 atoms, 8 k-points, cell with vacuum): from 62 s (7 steps) to 2.2 min (10 steps) on 16 vCPUs (Intel Xeon), summing to 6.0 min.", "r²SCAN+rVV10 single point with band energies, 4 runs (72 atoms, 8 k-points, cell with vacuum): from 2.3 min (bands at 37 k-points) to 3.6 min (bands at 20 k-points) on 16 vCPUs (Intel Xeon), summing to 11 min.", "HSE06 single point with band energies (72 atoms, 4 k-points, bands at 1 k-point, cell with vacuum): 2.2 min on 32 vCPUs (Intel Xeon).", "HSE06 single point (72 atoms, 6 k-points): 1.8 min on 32 vCPUs (Intel Xeon).", "r²SCAN+rVV10+SOC single point with band energies (72 atoms, 6 k-points, bands at 14 k-points, cell with vacuum): 11 min on 16 vCPUs (Intel Xeon).", "Together these used 13 vCPU-hours."]}}